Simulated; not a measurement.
{"formula": "YV2Si2", "space_group": "I4/mmm", "property": "magnetic ground state among collinear orders", "method": {"name": "r²SCAN", "program": "dft", "known_error": "On metals of V to Ni other than oxides and halides in our tests, it told rightly whether a magnet has a net moment or is an antiferromagnet in 82 of 96, made strong magnets' net moments 14% too large on average, and gave moments to 13 of 22 that have no magnetic order. Its competing phases and elements may have used any of our builds. Put on one zero, their energies agreed within 0.13 meV per atom in nine of ten, but about one magnetic run in fifty ended in another state."}, "notes": ["The moments are spins alone, and a site's is that within a sphere whose radius is about 0.4 of its atom's shortest bond.", "Plain r²SCAN's moments in the antiferromagnetic metals that we tested were about right where the measured ones are large, but 1 to 2 μB too high where those are about 2 μB or less. Plain r²SCAN also gives moments, small or large, to many metals that have no magnetic order."], "caution": "Some of these results are doubtful; see the notes after them.", "values": {"magnetic_order": "antiferromagnetic", "kind_of_order_is_decided_in_this_method": true, "net_moment_μB_per_formula_unit": 0.0, "site_moments_μB": {"V": [0.74, -0.74]}, "list_of_orders": [{"order": "the ground state's order (spins opposed in all of the V–V pairs at 2.72 Å and all at 5.59 Å)", "energy_meV_per_magnetic_atom": -4.0}, {"order": "spins opposed in all of the V–V pairs at 2.72 Å and none at 5.59 Å (0.4 μB on V)", "energy_meV_per_magnetic_atom": -0.8}, {"order": "no moments", "energy_meV_per_magnetic_atom": 0}]}, "structure": {"cell": {"a": 3.858, "c": 11.189}, "sites": [["Y", "2a", 0, 0, 0], ["V", "4d", 0, 0.5, 0.25], ["Si", "4e", 0, 0, 0.3917]], "relaxed_in": "r²SCAN", "starting_structure": "a calculated one from the Alexandria database"}, "ground_state": {"method": "r²SCAN", "program": "dft", "energy_above_hull_meV_per_atom": 37}, "notes_on_the_results": {"notes": ["By their coarse meshes of k-points, the list's energies can be several meV off.", "Spins are opposed in all of the V–V pairs at 2.73 Å and in none at 3.86 Å. The spins form alternating (101) layers, 1.8 Å apart. Only some starts reach its moments, and DFT often gives such a metal moments that the real one lacks, so this one's may not be real.", "This is the lowest state found from 11 collinear starts. The list's distances and energies, per V, are from rougher runs with fewer k-points, on the structure relaxed from parallel spins. With the two compared states relaxed and with the full k-points, this state lies 4.4 meV per V below the state without moments."]}}